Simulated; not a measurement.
{"formula": "C11H13NO3", "space_group": "P-1", "property": "refractive index and optical absorption", "method": {"name": "r²SCAN+rVV10 by independent particles, moved to HSE06's gap, without excitons, local fields, phonons or spin–orbit coupling", "program": "dft", "known_error": "In our tests on three crystals of molecules or rare-gas atoms the refractive index was 6 to 9% too high, partly because their relaxed cells are denser than the measured ones."}, "notes": ["Local fields, which are strong in a molecule or a molecular ion, would lower the index most along its bonds, and can halve the birefringence, though they hardly changed a carbonate's.", "The onsets rest on HSE06's gap, which is too narrow in such crystals, and leave out excitons, which lower a real edge and so take back much of that error, or reverse it. In our two tests, that gap lay 0.3 and 0.4 eV above the measured edge of absorption.", "Coordinates of k are in the reciprocal axes of the conventional cell.", "The remaining notes are on the crystal's structure and ground state.", "In a crystal of molecules, the gap in r²SCAN+rVV10 was typically 35 to 45% narrower than by G₀W₀ in our tests."], "structure": {"cell": {"a": 5.588, "b": 8.501, "c": 10.38, "alpha": 92.44, "beta": 101.37, "gamma": 93.99}, "sites": [["C", "2i", 0.0457, 0.2506, 0.4281], ["C", "2i", 0.1072, 0.4737, 0.8064], ["C", "2i", 0.1973, 0.9599, 0.7265], ["C", "2i", 0.2137, 0.0372, 0.8499], ["C", "2i", 0.2801, 0.3544, 0.4507], ["C", "2i", 0.3465, 0.5713, 0.8173], ["C", "2i", 0.3798, -0.0058, 0.6544], ["C", "2i", 0.405, 0.8223, 0.1704], ["C", "2i", 0.4114, 0.1457, 0.9008], ["C", "2i", 0.4236, 0.2289, 0.0308], ["C", "2i", 0.4234, 0.8978, 0.2932], ["H", "2i", 0.0421, 0.4496, 0.1956], ["H", "2i", 0.069, 0.396, 0.7169], ["H", "2i", 0.0727, 0.012, 0.9061], ["H", "2i", 0.1273, 0.1595, 0.2588], ["H", "2i", 0.1135, 0.4015, 0.8912], ["H", "2i", 0.2365, 0.4771, 0.4599], ["H", "2i", 0.2501, 0.7399, 0.1293], ["H", "2i", 0.2825, 0.8714, 0.3492], ["H", "2i", 0.3436, 0.6502, 0.7369], ["H", "2i", 0.3843, 0.3394, 0.3735], ["H", "2i", 0.3663, 0.9346, 0.5592], ["H", "2i", 0.393, 0.3265, 0.5441], ["H", "2i", 0.5016, 0.4987, 0.8211], ["O", "2i", 0.0981, 0.7403, 0.4967], ["O", "2i", 0.2745, 0.2078, 0.101], ["O", "2i", 0.3825, 0.6659, 0.9396], ["N", "2i", 0.0051, 0.1487, 0.3192]], "relaxed_in": "r²SCAN+rVV10", "starting_structure": "a measured one from the Crystallography Open Database"}, "values": {"refractive_index_at_long_wavelengths": 1.74, "electronic_permittivity": 3.03, "refractive_index_at_589_nm": 1.79, "refractive_index_at_589_nm_by_polarisation": {"at 39° from b": 1.51, "at 31° from a": 1.86, "at 45° from c": 1.96}, "birefringence_at_long_wavelengths": 0.388, "birefringence_at_589_nm": 0.446, "abbe_number": 20, "onset_of_direct_absorption_at_1_per_μm_eV": 3.98, "onset_above_band_gap_eV": 0.01, "onset_of_direct_absorption_at_10_per_μm_eV": 4.09, "direct_absorption_at_589_nm_per_μm": 0, "efficiency_of_an_ideal_solar_cell_0.5_μm_thick_by_direct_absorption_percent": 0.0}, "ground_state": {"method": "r²SCAN+rVV10", "program": "dft", "energy_above_hull_meV_per_atom": 147, "magnetic_order": "none"}, "notes_on_the_results": {"notes": ["Every transition is moved up by 0.78 eV, which makes the least direct gap 3.97 eV, as in HSE06. That is also its band gap.", "The transition across r²SCAN+rVV10's least direct gap, at the zone-boundary point k = (−0.5, 0.5, 0.5), is forbidden or nearly so: its Kane energy 2|p|²/m is under 0.01 eV. The first transition at that point whose mean Kane energy is 1 eV or more lies 0.15 eV higher.", "Some polarisation reaches 1 per μm at 3.97 eV, and at 4.20 eV all of them do, a spread of 0.23 eV. The first polarisation lies at 34° from a and the last at 21° from b, 81° apart.", "Up to 11 eV, the mean ε₂, smoothed by 0.1 eV, has peaks of 1.5 at 4.2 eV, 5.0 at 5.1 eV, 2.6 at 6.2 eV and 1.3 at 7.3 eV.", "The remaining notes are on the crystal's structure and ground state.", "Its volume ends 6% smaller than in the measured structure from which it began. The calculation leaves out thermal and zero-point expansion."]}, "run_times": {"this_property": ["HSE06 single point with band energies (56 atoms, 16 k-points, bands at 5 k-points): 47 s on 16 vCPUs (Intel Xeon).", "r²SCAN+rVV10 single point with independent-particle optics (56 atoms, 40 k-points, 205 bands, k·p interpolation between the k-points): 1.7 min on 16 vCPUs (Intel Xeon).", "r²SCAN+rVV10 single point with independent-particle optics (56 atoms, 40 k-points, 1 k-point for the optics, 76 empty bands): 37 s on 16 vCPUs (Intel Xeon).", "Together these used 49 vCPU-minutes."]}}